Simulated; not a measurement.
{"formula": "CrMn3Ni12", "space_group": "P4/mmm", "property": "magnetocrystalline anisotropy and orbital moments", "method": {"name": "r²SCAN with spin–orbit coupling, in the projected form, by second variation, summed by tetrahedra", "program": "dft", "known_error": "On 20 ferromagnetic metals in our tests, given their measured structures and orders, it had the measured easy direction for 16 and the anisotropy constant within a factor of two for 10, but another order can reverse its sign. r²SCAN has no unique form for spins that can tilt. On 60 random magnets with small cells, in the DFT code but with smearing, older PAW data and coarser k-meshes, the spin–orbit part in its multicollinear form, which we trust less, differed from the projected form's by a median of 21%, and had the other sign for 6. In the projected form, second variation came within 10% of self-consistent runs for 56 of the 58 of those that had both."}, "notes": ["The anisotropy is for 0 K, and includes the dipolar energy. We haven't tested the orbital moments against measurements.", "An element's sites are numbered as they come in the structure.", "The remaining notes are on the crystal's structure and ground state.", "r²SCAN puts the magnetic metals Cr, Fe and Co too low in energy beside many of their compounds, so one that has been made can seem unstable, most of all where that element is among its competing phases.", "r²SCAN can give a metal moments that are too large, or that the real one lacks, and can choose the wrong order."], "caution": "Some of these results are doubtful; see the notes after them.", "values": {"anisotropy_constant_MJ_per_m3": -0.0085, "anisotropy_energy_meV_per_magnetic_atom": -0.0006, "easy_plane_at_right_angles_to": "c", "direction_is_clear_of_the_k_point_error": false, "spin_magnetisation_T": 1.32, "orbital_moments_μB": {"spins along c": {"Cr": 0.01, "Mn1": 0.012, "Mn2": 0.014, "Ni1": 0.01, "Ni2": 0.036, "Ni3": 0.035, "Ni4": 0.025, "Ni5": 0.037}, "spins along a": {"Cr": 0.009, "Mn1": 0.012, "Mn2": 0.013, "Ni1": 0.016, "Ni2": 0.036, "Ni3": 0.038, "Ni4": 0.022, "Ni5": 0.036}}}, "structure": {"cell": {"a": 3.54, "c": 14.176}, "sites": [["Cr", "1a", 0, 0, 0], ["Mn", "1b", 0, 0, 0.5], ["Mn", "2g", 0, 0, 0.2499], ["Ni", "1c", 0.5, 0.5, 0], ["Ni", "1d", 0.5, 0.5, 0.5], ["Ni", "2h", 0.5, 0.5, 0.249], ["Ni", "4i", 0, 0.5, 0.1235], ["Ni", "4i", 0, 0.5, 0.3746]], "relaxed_in": "r²SCAN", "starting_structure": "a calculated one from the Alexandria database"}, "ground_state": {"method": "r²SCAN", "program": "dft", "energy_above_hull_meV_per_atom": 8, "magnetic_order": "ferromagnetic"}, "notes_on_the_results": {"notes": ["Spin–orbit coupling is added to the collinear state by second variation. In r²SCAN the spin moments within atomic spheres are Cr 2.30, Mn1 3.54, Mn2 3.55, Ni1 0.45, Ni2 0.73, Ni3 0.74, Ni4 0.54, Ni5 0.74 μB. The magnetic atoms are taken to be those of Cr, Mn1, Mn2, Ni2, Ni3, Ni4 and Ni5.", "The spins come out lying in the plane at right angles to c. Along c they cost 0.0006 meV per magnetic atom more, so K = −0.0085 MJ/m³, to within about 0.0200 from the k-points and how they are summed. K is too near its error, so which direction is easier isn't settled.", "In meV per magnetic atom, the energy along a less that along c is made of +0.0020 from spin–orbit coupling in second variation with smearing, −0.0010 from removing the smearing and −0.0016 from the dipolar fields between the atoms (without a sample's shape). Half the change in each element's spin–orbit energy is Cr −0.0005, Mn +0.0006, Ni +0.0017. That splits what two elements cause together equally between them, and would add up to the first part if second order were exact.", "Orbital moments are means over a site's atoms, projected on orthogonalised (Löwdin) atomic orbitals, in second variation, and positive where parallel to the atom's spin.", "The anisotropy field 2|K|/M would be 0.0161 T, but no field, magnetic hardness or energy product is given as a value, since K's sign isn't settled.", "The dipolar part is summed over the spin density of the run without spin–orbit coupling. It leaves out each atom's field on itself, taking an atom to be all the points that lie nearest to it.", "In its projected form, r²SCAN sees the spin density only along the direction that is being tested, so a tilt of the spins away from that direction has no exchange field.", "The finest k-mesh has 2,904 points. The directions' energies are summed on it by tetrahedra, which have no smearing but converge more slowly with the k-mesh. The density, the spin and orbital moments and the elements' shares have a Gaussian smearing of 0.1 eV. The PAW data and the cutoff, of 528 eV, are the defaults of the DFT code."]}, "run_times": {"this_property": ["r²SCAN single point (16 atoms, 363 k-points, spin-polarised): 28 s on 8 vCPUs (Intel Xeon).", "NumPy and SciPy, dipolar sum over the spin density: 6 s on 8 vCPUs (Intel Xeon).", "r²SCAN single point with force-theorem magnetic anisotropy, continued from the converged state (16 atoms, 363 k-points, 2,904-point k-mesh for the non-self-consistent bands, spin-polarised): 5.2 min on 8 vCPUs (Intel Xeon).", "Together these used 46 vCPU-minutes."]}}